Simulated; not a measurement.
{"formula": "Li3Pr2(BO3)3", "space_group": "P2_1/c", "property": "Bader charges", "method": {"name": "r²SCAN, with Bader's analysis of the density", "program": "our DFT code", "known_error": "In our tests on ten compounds of lanthanides with 4f in the core, our DFT code's charge on the lanthanide was 0.03 to 0.08 e higher than VASP's, and no other element's differed by more."}, "notes": ["Sites are numbered by element in the order of the structure's list, and are given only where an element's atoms differ by 0.05 e or more.", "A Bader charge is not an oxidation state: in a salt it's usually smaller, and in an alloy it also counts how the atoms share the space.", "Our own script averages the atoms' charges, and gives any maximum of the density on a bond between two like atoms of a non-metal or metalloid to those atoms.", "The remaining notes are on the crystal's structure and ground state.", "Pr is calculated as trivalent, with its 4f electrons held in the core, so their moment and levels are left out. Its PAW file is pslibrary's, regenerated with an added f projector that was set by agreement with VASP.", "Pr's filled 4f level can really lie above the anions' bands, and narrow the gap greatly.", "The gap in r²SCAN is usually too narrow, unless a real 4f level lies inside it."], "values": {"mean_charges_e": {"Li": 0.9, "Pr": 2.3, "B": 2.4, "O": -1.61}, "charges_of_unlike_sites_e": {"O1": -1.6, "O2": -1.6, "O3": -1.6, "O4": -1.64, "O5": -1.64, "O6": -1.62, "O7": -1.6, "O8": -1.62, "O9": -1.57}, "mean_basin_volumes_Å3": {"Li": 3.1, "Pr": 16.4, "B": 1.5, "O": 14.6}}, "structure": {"cell": {"a": 5.818, "b": 14.176, "c": 9.401, "beta": 113.14}, "sites": [["Li", "4e", 0.081, 0.2149, 0.2901], ["Li", "4e", 0.0769, 0.6661, 0.0044], ["Li", "4e", 0.446, 0.1107, 0.2919], ["Pr", "4e", 0.1535, 0.0025, 0.8403], ["Pr", "4e", 0.4418, 0.6643, 0.8083], ["B", "4e", 0.116, 0.164, 0.0288], ["B", "4e", 0.2362, 0.0141, 0.4864], ["B", "4e", 0.3861, 0.6771, 0.4833], ["O", "4e", -0.0074, 0.6697, 0.6301], ["O", "4e", 0.1737, 0.5658, 0.8956], ["O", "4e", 0.1666, 0.0752, 0.0936], ["O", "4e", 0.177, 0.2426, 0.1214], ["O", "4e", 0.1888, 0.1017, 0.4184], ["O", "4e", 0.2874, 0.6698, 0.324], ["O", "4e", 0.3471, 0.0061, 0.645], ["O", "4e", 0.4078, 0.7377, 0.0561], ["O", "4e", 0.4546, 0.595, 0.5689]], "relaxed_in": "r²SCAN", "starting_structure": "a measured one from the Crystallography Open Database"}, "ground_state": {"method": "r²SCAN", "program": "our DFT code", "energy_above_hull_meV_per_atom": 1, "magnetic_order_without_4f_moments": "none"}, "run_times": {"this_property": ["Our DFT code, r²SCAN single point with Bader charges (68 atoms, 64 k-points): 54 s on 16 vCPUs (AMD EPYC)."]}}